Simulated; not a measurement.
{"material": "amorphous Si₅₆La₃₅Sr₉ oxide", "nominal_atomic_percent": {"La": 12.8, "O": 63.44, "Si": 20.48, "Sr": 3.29}, "how_its_cells_were_made": "The learned potential PET-MAD-S 1.6 cooled 6 melts of about 99 atoms (starting temperature 3600 to 4400 K) at 79 to 96 K/ps, with its pressure corrected to DFT's, to 45% of their starting temperature, and then to 300 K in a few ps. VASP, in r²SCAN+rVV10 without spin, then relaxed each glass's atoms and volume at 0 K. Springs kept the hot anions from pairing. So fast a quench leaves more disorder than a real glass has, and the composition may really crystallise or unmix.", "cell": "Number 2 of 6. One cell's values scatter about the glass's.", "atoms_in_the_cell": {"La": 14, "O": 66, "Si": 21, "Sr": 3}, "structure": {"method": "A learned potential's quench, last relaxed in r²SCAN+rVV10 by our DFT code.", "cubic_cell_side_angstrom": 11.358, "positions_angstrom": {"La": [[0.74, 5.08, 10.93], [3.63, 10.92, 4.49], [0.25, 2.83, 8.0], [1.43, 0.08, 0.7], [10.65, 8.29, 1.16], [6.4, 9.59, 2.07], [5.63, 8.04, 5.71], [2.36, 6.05, 7.06], [3.72, 5.03, 2.99], [9.33, 0.66, 2.64], [6.21, 4.8, 8.04], [0.91, 10.78, 7.13], [6.49, 1.76, 5.5], [9.33, 5.77, 5.5]], "O": [[1.47, 9.94, 4.93], [5.04, 9.18, 3.86], [1.8, 3.8, 2.84], [7.65, 1.52, 7.82], [5.7, 3.56, 3.88], [2.25, 3.73, 6.61], [8.49, 11.08, 9.59], [11.17, 1.52, 1.4], [5.49, 6.12, 4.37], [5.39, 0.08, 0.73], [3.65, 7.12, 2.02], [10.37, 9.58, 5.4], [0.15, 1.39, 5.85], [2.73, 1.71, 8.04], [2.74, 11.35, 10.0], [8.89, 1.63, 4.89], [0.08, 5.17, 8.38], [11.04, 10.29, 2.87], [11.17, 5.38, 3.65], [5.65, 0.69, 3.25], [3.23, 0.35, 2.29], [11.33, 9.79, 8.91], [8.1, 10.93, 0.87], [3.69, 1.66, 5.5], [0.21, 7.48, 10.48], [1.69, 7.96, 8.32], [10.2, 3.63, 6.19], [7.77, 5.35, 3.45], [10.29, 7.53, 8.31], [8.53, 5.26, 0.97], [4.98, 0.36, 8.65], [5.67, 10.97, 6.08], [1.92, 9.02, 0.91], [5.64, 9.22, 8.05], [8.59, 10.51, 6.99], [4.75, 6.4, 7.23], [1.11, 6.53, 1.45], [8.67, 5.66, 7.79], [5.14, 6.06, 10.21], [7.45, 6.63, 10.35], [10.74, 2.82, 3.71], [4.33, 2.3, 10.17], [9.72, 5.52, 10.15], [4.89, 3.12, 7.19], [3.61, 4.54, 0.33], [7.19, 4.55, 5.81], [10.32, 0.9, 8.11], [7.37, 4.02, 10.12], [0.25, 7.94, 3.64], [2.32, 6.28, 4.52], [10.59, 10.57, 0.16], [3.39, 10.24, 7.11], [6.28, 6.38, 1.36], [10.86, 3.0, 10.4], [8.09, 8.19, 5.91], [10.9, 4.03, 1.4], [8.44, 7.65, 2.28], [0.15, 6.6, 5.87], [8.1, 10.28, 4.18], [2.81, 4.96, 9.27], [2.84, 6.95, 10.93], [2.05, 2.45, 0.05], [8.83, 2.29, 0.79], [5.66, 8.5, 11.22], [4.51, 2.49, 1.43], [8.89, 8.8, 10.88]], "Si": [[8.23, 5.2, 10.74], [2.39, 7.5, 1.14], [10.38, 2.65, 0.55], [10.03, 5.94, 8.6], [7.79, 6.21, 2.05], [0.27, 8.23, 9.05], [4.95, 10.57, 7.46], [8.71, 9.68, 5.53], [3.65, 1.08, 9.27], [0.24, 3.95, 2.9], [10.33, 2.32, 5.23], [6.09, 6.99, 11.2], [6.47, 4.85, 4.39], [4.72, 0.91, 1.93], [0.76, 6.55, 4.37], [9.07, 10.39, 11.01], [3.62, 5.62, 10.45], [3.41, 2.62, 6.74], [3.55, 2.88, 0.17], [0.12, 9.49, 4.19], [8.79, 0.43, 8.06]], "Sr": [[7.98, 8.59, 8.66], [3.64, 9.05, 9.74], [6.96, 1.56, 10.65]]}}, "density": {"method": "The volume that VASP's r²SCAN+rVV10 gave after the learned potential's quench.", "known_error": "It was 4% from the measured density (root mean square) in 45 oxide glasses and dense films.", "g_per_cm3": 4.37}, "thermal_conductivity": {"method": "Calculated by the harmonic theory of Allen and Feldman, in r²SCAN+rVV10 without spin, by our plane-wave PAW DFT code. That relaxed the cell's atoms again at its volume, to 0.003 eV/Å, and found its force constants by perturbation theory, at 500 eV and Γ. They were interpolated to 4×4×4 wavevectors, with the long-ranged forces of the Born charges. A mode's diffusivity sums its couplings to the others by the heat flux, and we gave that sum's delta function a Gaussian's standard deviation of 1.1 meV, which is four spacings of the lower half of the modes. The modes have Bose–Einstein statistics, and the structure is frozen at every temperature. Anharmonicity, the long free paths of sound waves, any electrons' heat and a film's interfaces are left out.", "known_error": "It usually reads low, and it failed its check on films. For about 55 bulk oxide glasses at room temperature, it gave a median 0.8 of the measured value, and 0.65 to 1.1 for eight in ten. About a quarter of those were measured as diffusivities, which we multiplied by our own heat capacities. For 19 oxide and nitride films the median was 0.8 too, but that range was 0.5 to 1.6, and it predicted the changes between one laboratory's films no better than assuming none. In–Zn and In–Ga–Zn oxides read 0.45 to 0.75, and no oxide of Hf or Zr could be checked. Other temperatures are nearly unchecked, and the cold values can be much lower still, as Si₃N₄'s was at 100 K.", "at_300_k_w_per_m_k": 0.641, "along_x_y_and_z_at_300_k_w_per_m_k": [0.569, 0.655, 0.698], "by_temperature_w_per_m_k": {"100 K": 0.368, "150 K": 0.477, "200 K": 0.551, "250 K": 0.603, "300 K": 0.641, "400 K": 0.691, "500 K": 0.723, "600 K": 0.743}}, "dielectric_response": {"method": "Perturbation theory in r²SCAN+rVV10 by our DFT code, on a shifted 2×2×2 mesh, with the ions' part from the harmonic modes at Γ. One soft mode can dominate that part in a cell.", "known_error": "These weren't themselves checked against measurements. In 356 oxide cells both constants were a median 2% above those of a method in VASP, whose static constant erred by about 25% against measured oxides. That one was 1.6 to 1.8 times too high for five of nine films with much La or Zr, and only 0.4 to 0.6 of the four highest measured constants, those of Nb₂O₅, SrTa₂O₆, LaLuO₃ and a bismuth borate.", "electronic_dielectric_constant": 3.14, "static_dielectric_constant": 12.8, "mean_born_charges_e": {"La": 4.01, "O": -1.97, "Si": 3.17, "Sr": 2.57}}, "run_times": ["r²SCAN+rVV10 relaxation, perturbation theory with a field and Allen–Feldman sums in our DFT code (104 atoms): 527 s on 16 vCPUs (AMD EPYC)."]}